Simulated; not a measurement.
{"formula": "SrAgF5", "space_group": "C2/c", "property": "infrared spectrum", "method": {"name": "r²SCAN, from the harmonic vibrations at Γ and the Born charges, with those charges from Berry phases, and with the electronic permittivity in HSE06", "program": "dft", "known_error": "In our tests of r²SCAN on 200 measured infrared and Raman lines of 41 crystals, half of the frequencies were within 1.6% and nine in ten within 7%, soft ones worst, but no intensity was compared with a measurement; none of those tests was on a magnet."}, "notes": ["In our tests HSE06's electronic permittivity was 5% below the measured one in MnO, and 7 to 25% below PBEsol+U's in four oxides.", "By symmetry, the optical modes are 8Ag + 10Bg, seen in Raman spectra alone; and 10Au + 11Bu, seen in infrared spectra alone.", "Only a few kinds of bond are examined in naming a mode's motion, so it may also stretch others.", "The magnetic order has less symmetry than the atoms, and the modes are averaged over its domains, so any splitting that it causes is left out.", "The lines are at their harmonic, transverse frequencies. Stability away from Γ wasn't calculated. Intensities are areas, averaged over directions and for a mole of the formula as it's written. A relative one has the largest as 100, and is null where symmetry forbids the line. Brackets give the direction of the field that is absorbed. Only the main shares of the kinetic energy are given.", "The remaining notes are on the crystal's structure and ground state.", "r²SCAN can choose the wrong magnetic order, or give one to a crystal that really has none."], "caution": "Some of these results are doubtful; see the notes after them.", "structure": {"cell": {"a": 9.648, "b": 6.857, "c": 8.151, "beta": 115.01}, "sites": [["Ag", "4a", 0, 0, 0], ["Sr", "4e", 0, 0.4555, 0.25], ["F", "4e", 0, 0.0664, 0.25], ["F", "8f", 0.0107, 0.3012, 0.9775], ["F", "8f", 0.2305, 0.0226, 0.6176]], "relaxed_in": "r²SCAN", "starting_structure": "a calculated one from the Alexandria database"}, "values": {"infrared_active_lines": 21, "strongest_line_cm-1": 475, "its_intensity_km_per_mol": 662, "total_intensity_km_per_mol": 2190, "highest_polar_longitudinal_frequency_cm-1": 579, "lines": [{"frequency_cm-1": 22, "symmetry": "Bg", "relative_intensity": null, "raman_active": true, "kinetic_energy": "F 100%"}, {"frequency_cm-1": 42, "symmetry": "Ag", "relative_intensity": null, "raman_active": true, "kinetic_energy": "F 100%"}, {"frequency_cm-1": 49, "symmetry": "Bg", "relative_intensity": null, "raman_active": true, "kinetic_energy": "F 99%"}, {"frequency_cm-1": 87, "symmetry": "Bu (⊥ b)", "relative_intensity": 4, "raman_active": false, "kinetic_energy": "F 45%, Ag 28%, Sr 27%"}, {"frequency_cm-1": 95, "symmetry": "Bu (⊥ b)", "relative_intensity": 2, "raman_active": false, "kinetic_energy": "F 58%, Ag 23%, Sr 19%"}, {"frequency_cm-1": 99, "symmetry": "Ag", "relative_intensity": null, "raman_active": true, "kinetic_energy": "F 71%, Sr 29%"}, {"frequency_cm-1": 105, "symmetry": "Ag", "relative_intensity": null, "raman_active": true, "kinetic_energy": "Sr 61%, F 39%"}, {"frequency_cm-1": 109, "symmetry": "Au (∥ b)", "relative_intensity": 3, "raman_active": false, "kinetic_energy": "F 71%, Ag 21%"}, {"frequency_cm-1": 127, "symmetry": "Au (∥ b)", "relative_intensity": 10, "raman_active": false, "kinetic_energy": "F 75%, Sr 23%"}, {"frequency_cm-1": 138, "symmetry": "Au (∥ b)", "relative_intensity": 2, "raman_active": false, "kinetic_energy": "F 61%, Ag 36%"}, {"frequency_cm-1": 140, "symmetry": "Bg", "relative_intensity": null, "raman_active": true, "kinetic_energy": "Sr 94%"}, {"frequency_cm-1": 160, "symmetry": "Bu (⊥ b)", "relative_intensity": 3, "raman_active": false, "kinetic_energy": "F 66%, Ag 30%"}, {"frequency_cm-1": 163, "symmetry": "Ag", "relative_intensity": null, "raman_active": true, "kinetic_energy": "F 99%"}, {"frequency_cm-1": 163, "symmetry": "Bu (⊥ b)", "relative_intensity": 5, "raman_active": false, "kinetic_energy": "F 78%"}, {"frequency_cm-1": 165, "symmetry": "Bg", "relative_intensity": null, "raman_active": true, "kinetic_energy": "Sr 59%, F 41%"}, {"frequency_cm-1": 171, "symmetry": "Au (∥ b)", "relative_intensity": 7, "raman_active": false, "kinetic_energy": "F 54%, Sr 32%"}, {"frequency_cm-1": 173, "symmetry": "Bu (⊥ b)", "relative_intensity": 12, "raman_active": false, "kinetic_energy": "Sr 51%, F 40%"}, {"frequency_cm-1": 177, "symmetry": "Ag", "relative_intensity": null, "raman_active": true, "kinetic_energy": "F 97%"}, {"frequency_cm-1": 183, "symmetry": "Bu (⊥ b)", "relative_intensity": 0, "raman_active": false, "kinetic_energy": "F 72%, Ag 26%"}, {"frequency_cm-1": 184, "symmetry": "Bg", "relative_intensity": null, "raman_active": true, "kinetic_energy": "F 76%, Sr 24%"}, {"frequency_cm-1": 190, "symmetry": "Au (∥ b)", "relative_intensity": 0, "raman_active": false, "kinetic_energy": "F 63%, Ag 36%"}, {"frequency_cm-1": 192, "symmetry": "Bg", "relative_intensity": null, "raman_active": true, "kinetic_energy": "F 87%"}, {"frequency_cm-1": 212, "symmetry": "Au (∥ b)", "relative_intensity": 0, "raman_active": false, "kinetic_energy": "F 68%, Ag 29%"}, {"frequency_cm-1": 226, "symmetry": "Bu (⊥ b)", "relative_intensity": 0, "raman_active": false, "kinetic_energy": "F 56%, Ag 33%"}, {"frequency_cm-1": 232, "symmetry": "Au (∥ b)", "relative_intensity": 0, "raman_active": false, "kinetic_energy": "F 53%, Ag 47%"}, {"frequency_cm-1": 232, "symmetry": "Bg", "relative_intensity": null, "raman_active": true, "kinetic_energy": "F 95%"}, {"frequency_cm-1": 255, "symmetry": "Ag", "relative_intensity": null, "raman_active": true, "kinetic_energy": "F 95%"}, {"frequency_cm-1": 264, "symmetry": "Bu (⊥ b)", "relative_intensity": 24, "raman_active": false, "kinetic_energy": "F 78%, Sr 15%"}, {"frequency_cm-1": 304, "symmetry": "Au (∥ b)", "relative_intensity": 5, "raman_active": false, "kinetic_energy": "F 63%, Ag 36%"}, {"frequency_cm-1": 343, "symmetry": "Bg", "relative_intensity": null, "raman_active": true, "kinetic_energy": "F 99%", "motion": "stretches Ag–F"}, {"frequency_cm-1": 376, "symmetry": "Ag", "relative_intensity": null, "raman_active": true, "kinetic_energy": "F 100%", "motion": "stretches Ag–F"}, {"frequency_cm-1": 394, "symmetry": "Bg", "relative_intensity": null, "raman_active": true, "kinetic_energy": "F 99%", "motion": "stretches Ag–F"}, {"frequency_cm-1": 414, "symmetry": "Bu (⊥ b)", "relative_intensity": 3, "raman_active": false, "kinetic_energy": "F 76%, Ag 23%", "motion": "stretches Ag–F"}, {"frequency_cm-1": 415, "symmetry": "Au (∥ b)", "relative_intensity": 62, "raman_active": false, "kinetic_energy": "F 78%, Ag 22%", "motion": "stretches Ag–F"}, {"frequency_cm-1": 456, "symmetry": "Bg", "relative_intensity": null, "raman_active": true, "kinetic_energy": "F 98%", "motion": "stretches Ag–F"}, {"frequency_cm-1": 475, "symmetry": "Bu (⊥ b)", "relative_intensity": 100, "raman_active": false, "kinetic_energy": "F 87%", "motion": "stretches Ag–F"}, {"frequency_cm-1": 493, "symmetry": "Ag", "relative_intensity": null, "raman_active": true, "kinetic_energy": "F 100%", "motion": "stretches Ag–F"}, {"frequency_cm-1": 497, "symmetry": "Bu (⊥ b)", "relative_intensity": 85, "raman_active": false, "kinetic_energy": "F 79%, Ag 20%", "motion": "stretches Ag–F"}, {"frequency_cm-1": 523, "symmetry": "Au (∥ b)", "relative_intensity": 1, "raman_active": false, "kinetic_energy": "F 82%, Ag 18%", "motion": "stretches Ag–F"}]}, "ground_state": {"method": "r²SCAN", "program": "dft", "energy_above_hull_meV_per_atom": 72, "magnetic_order": "antiferromagnetic"}, "notes_on_the_results": {"notes": ["The second strongest line, at 497 cm⁻¹, is 85% as strong as the strongest, so a small error could make them change places.", "The Born charges, as means over directions and each element's atoms, are 3.06 for Ag, 2.81 for Sr and −1.17 for F. A line's dipole needn't follow from the mean Born charges, since their principal values run from 2.37 to 4.25 for Ag and from −3.31 to −0.25 for F.", "The lowest vibration at Γ, at 22 cm⁻¹, is too near zero to tell whether the crystal would distort.", "The remaining notes are on the crystal's structure and ground state.", "Against the structure on which the magnetic orders were first compared, the lowest one's relaxation strains the crystal by up to 1.3% and shifts atoms by up to 0.04 Å.", "Without a U, the gap in r²SCAN of a compound with moments on an open d shell can be several times too narrow."]}, "run_times": {"this_property": ["r²SCAN finite-difference Γ-point phonons with their ground state (28 atoms, 100 k-points, spin-polarised): 90 min on 16 vCPUs (Intel Xeon).", "r²SCAN single point with Berry-phase polarisation, 43 runs (28 atoms, 140 k-points, spin-polarised): 90 s to 4.8 min each on 16 vCPUs (Intel Xeon), summing to 2.1 h.", "HSE06 single point (28 atoms, 24 k-points, spin-polarised): 5.7 min on 16 vCPUs (Intel Xeon).", "HSE06 DFPT permittivity and Born charges with their ground state (28 atoms, 24 k-points, spin-polarised): 88 min on 32 vCPUs (Intel Xeon).", "Together these used 106 vCPU-hours."]}}